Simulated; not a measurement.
{"formula": "SrTa2O6", "space_group": "Pnma", "property": "spin–orbit splittings at the band edges", "method": {"name": "r²SCAN with spin–orbit coupling", "program": "dft", "known_error": "In our tests on 11 semiconductors with no atom heavier than tellurium, r²SCAN's split-off energies were typically 5% under the measured ones (in Carrier and Wei, arXiv:cond-mat/0403409), while its gaps are usually too narrow, and its spin splittings have had only one test against measurement (Sakano et al., arXiv:1205.3005)."}, "notes": ["The bands, and so the gap, were made self-consistent with spin–orbit coupling, with no atom moved.", "The crystal has an inversion, which with time reversal keeps every level twofold, so no band's spins are split.", "The remaining notes are on the crystal's structure and ground state.", "In a wide-gap oxide of Ti, V, Nb, Ta, Mo or W, the gap in r²SCAN is typically 0 to 15% below the measured edge of absorption, by our tests."], "structure": {"cell": {"a": 11.044, "b": 7.639, "c": 5.625}, "sites": [["Sr", "4c", 0.0395, 0.25, 0.0378], ["Ta", "8d", 0.1425, 0.5043, 0.5355], ["O", "4c", 0.1459, 0.25, 0.4699], ["O", "4c", 0.3702, 0.25, 0.1384], ["O", "8d", 0.0242, 0.5336, 0.2819], ["O", "8d", 0.2135, 0.0488, 0.859]], "relaxed_in": "r²SCAN", "starting_structure": "a measured one from the Crystallography Open Database"}, "values": {"r²SCAN_gap_without_the_coupling_eV": 3.82, "r²SCAN_gap_with_the_coupling_eV": 3.8, "valence_top_at": "Γ", "conduction_bottom_at": "Γ", "valence_spin_splitting_meV": 0, "valence_spin_splitting_coefficient_α_eV_Å": 0, "conduction_spin_splitting_meV": 0, "conduction_spin_splitting_coefficient_α_eV_Å": 0}, "measured": ["Measured: band gap 4.4 eV (powder, diffuse-reflection absorption spectroscopy).", "Measured: band gap 4.4 eV (orthorhombic)."], "ground_state": {"method": "r²SCAN", "program": "dft", "energy_above_hull_meV_per_atom": 0, "magnetic_order": "none"}, "notes_on_the_results": {"notes": ["Without the coupling, neither edge is a threefold level that lies clear of the other bands, so no split-off energy is given."]}, "run_times": {"this_property": ["r²SCAN+SOC single point with band energies (36 atoms, 24 k-points, with a search for the band edges): 17 min on 16 vCPUs (AMD EPYC)."]}}